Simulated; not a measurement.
{"formula": "ZrRh2Al5", "space_group": "I4/mmm", "property": "optical response and colour of a metal", "method": {"name": "r²SCAN", "program": "dft", "known_error": "In our tests on 21 metals, its reflectance near 633 nm missed the measured one by 4 percentage points in the median, but by 19 to 28 in copper, TiN and AuAl₂, and in an earlier test by 38 in VN."}, "notes": ["The spectrum is that of independent particles, without local fields or spin–orbit coupling. The free electrons' damping isn't calculated, but taken as 0.1 eV. The transitions between bands are smeared by 0.1 eV, and their lifetimes, which would smooth peaks and dips, are left out.", "A reflectance is a flat surface's at normal incidence, and the colour is that of its mirror reflection in daylight. They and ε are means over polarisations. The film is free-standing and has that mean ε, and the sunlight is AM1.5G. The sphere is far smaller than the wavelength, and a value for a range is a mean over photon energy.", "The lowest plasmon is taken as the first energy at which ε₁ rises through zero with an ε₂ under 2, or under 5 if that zero is sharp. The strongest peak of energy loss can lie far higher. Over 8 eV ε₁ often grazes zero, so the plasmon can be many eV wide, and another zero could have counted. Its energy hasn't been tested against measurement."], "values": {"unscreened_plasma_energy_of_free_electrons_eV": 3.53, "least_unscreened_plasma_energy_over_polarisations_eV": 2.55, "polarisation_of_plasmon_and_onset": "across c", "lowest_plasmon_eV": 17.75, "interband_onset_eV": null, "reflectance_percent": {"450 nm": 51, "550 nm": 48, "633 nm": 53, "650 nm": 53}, "permittivity_at_633_nm": {"ε1": 3.9, "ε2": 22}, "interband_ε2": {"0.5 eV": 26, "0.75 eV": 17, "1 eV": 22, "1.25 eV": 30, "1.5 eV": 24, "2 eV": 21, "3 eV": 15, "5 eV": 11}, "colour_CIELAB": {"L*": 76, "a*": 2, "b*": -1, "C*": 2}, "sunlight_absorbed_by_an_opaque_piece_percent": 47, "daylight_through_a_10_nm_film_percent": 23, "width_of_hyperbolic_range_eV": 0.0, "absorption_of_a_small_sphere_in_water_um2_per_um3": {"400 to 700 nm": 13, "700 to 1350 nm": 4.8}, "mean_interband_ε2_from_800_to_2500_nm": 23}, "structure": {"cell": {"a": 4.076, "c": 14.901}, "sites": [["Zr", "2a", 0, 0, 0], ["Rh", "4e", 0, 0, 0.2386], ["Al", "2b", 0, 0, 0.5], ["Al", "8g", 0, 0.5, 0.145]], "relaxed_in": "r²SCAN", "starting_structure": "a calculated one from the Alexandria database"}, "ground_state": {"method": "r²SCAN", "program": "dft", "energy_above_hull_meV_per_atom": 78, "magnetic_order": "none"}, "notes_on_the_results": {"notes": ["The free electrons' plasma energy is 3.53 eV (3.9 across c and 2.6 along c). The plasmon is given for light polarised across c, where the crystal conducts best. That polarisation's ε₁ first rises through zero at 0.84 eV, but with an ε₂ of 22 that is too damped to count as a plasmon. The lowest zero that is sharp, or has little loss, is the plasmon at 17.75 eV.", "Up to 8 eV, the mean ε₂ of the transitions between bands has a local peak of 31 at 1.2 eV. For light polarised across c, the ε₂ of the transitions between bands is already over 1 at 0.3 eV, the lowest energy that is looked at, so no onset is given. A clear window, in which it stays under 1 just above the plasmon, is looked for only where the plasmon lies under 5 eV.", "The absorption of a small sphere of it in water has no strong, clear peak between 0.5 and 5 eV, but rises to 48 μm² per μm³ by 5 eV. The sphere's plasmon needs ε₁ near −3.5 and a small ε₂.", "From 2.86 eV to 4.76 eV, ε₁ is negative for one polarisation and positive for another, and that is the widest of several such stretches. But to count as hyperbolic it has to be larger in size than ε₂ in both, and no such range is 0.05 eV wide. Within that stretch it comes nearest at 3.84 eV, where ε is 3.6 + 12i across c and −4.0 + 13i along c."]}, "run_times": {"this_property": ["r²SCAN single point with independent-particle optics (8 atoms, 512 k-points, 85 bands, k·p interpolation between the k-points): 45 s on 4 vCPUs (AMD EPYC)."]}}